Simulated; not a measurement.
{"formula": "CaFe4Sb12", "space_group": "Im-3", "property": "relaxed structure and ground state", "method": {"name": "BLYP", "program": "dft", "in_general": "The crystal is relaxed with density functional theory in a plane-wave PAW code, using BLYP, a GGA functional, with spin. DFT starts from a learned potential's guess (PET-MAD or PET-OMat) where that lies near the starting structure, and from the starting structure too where the guess goes far. A few collinear magnetic orders are tried wherever a moment survives, and the relaxation keeps the starting symmetry unless such an order lowers it. All this is at 0 K, for perfectly ordered crystals, without zero-point energy, spin–orbit coupling, a Hubbard U or long-range dispersion forces."}, "caution": "Some of these results are doubtful; see the notes after them.", "structure": {"cell": {"a": 9.433}, "sites": [["Ca", "2a", 0, 0, 0], ["Fe", "8c", 0.25, 0.25, 0.25], ["Sb", "24g", 0, 0.1599, 0.333]], "relaxed_in": "BLYP", "starting_structure": "a calculated one from the Materials Project", "before_relaxation": {"space_group": "Im-3", "cell": {"a": 9.159}, "sites": [["Ca", "2a", 0, 0, 0], ["Fe", "8c", 0.25, 0.25, 0.25], ["Sb", "24g", 0, 0.1606, 0.3349]]}}, "values": {"volume_Å3_per_atom": 24.69, "density_g_per_cm3": 6.82, "formation_energy_eV_per_atom": -0.014, "band_gap_eV": 0.0, "magnetic_order": "antiferromagnetic", "net_spin_moment_μB_per_formula_unit": 0.0, "largest_atomic_spin_moment_μB": 0.96}, "notes_on_the_results": {"notes": ["Relaxed CaFe₄Sb₁₂: space group Im-3, 17 atoms in the primitive cell, 24.69 Å³ per atom, 6.82 g/cm³", "Neighbours: Ca has 12 Sb at 3.48 Å [distorted icosahedron]. Fe has 6 Sb at 2.63 Å [octahedron, angles 86 to 94°]. Sb has 2 Fe at 2.63 Å (128° apart), 2 Sb at 3.02 and 3.15 Å and 1 Ca at 3.48 Å.", "Formation energy: −0.014 eV per atom, from fcc Ca (space group Fm-3m), ferromagnetic bcc Fe (space group Im-3m) and rhombohedral Sb (space group R-3m).", "Magnetism: undecided, since the lowest states are too close to rank with confidence. One has a net moment of 2.0 μB per formula unit, and the results here are for another, which is antiferromagnetic, with no net moment. Spins are opposed in 1/3 of the Fe–Fe pairs at 4.72 Å and in 2/3 at 6.67 Å. The spins form alternating (100) layers, 4.7 Å apart. The moments within atomic spheres, whose radii are about 0.4 of each atom's shortest bond and so grow with it, are Fe ±0.96 μB.", "This is the lowest state found from ten collinear starts. On the structure relaxed from parallel spins, rougher runs with fewer k-points give the states these energies in meV per Fe, by the share of Fe–Fe pairs that are opposed: parallel (0.7 μB on Fe), 0; this order (1/3 at 4.71 Å), +1.5; all at 4.71 Å, +6.5; 2/3 at 4.71 Å, +10.6. With each relaxed and with the full k-points, this state lies 0.4 meV per Fe below parallel spins. The list leaves out the state without moments, which lies at +52.", "This order shifts atoms by up to 0.02 Å, which is averaged out in the structure above.", "Band gap (BLYP): none, so it is a metal. The density of states at the Fermi level, averaged over about 0.1 eV, is 0.76 per eV per atom."]}, "run_times": {"this_calculation": ["BLYP single point, 8 runs: from 7 s (17 atoms, 5×5×5 k-mesh, light settings) to 24 s (17 atoms, 6×6×6 k-mesh, spin-polarised) on 4 vCPUs (AMD EPYC), summing to 2.0 min.", "BLYP single point, 8 runs (spin-polarised): from 10 s (34 atoms, 54 k-points, light settings) to 45 s (34 atoms, 108 k-points) on 16 vCPUs, summing to 2.9 min.", "BLYP relaxation, 4 runs (spin-polarised): from 11 s (17 atoms, 5×5×5 k-mesh, 5 steps) to 54 s (34 atoms, 54 k-points, 8 steps) on 16 vCPUs, summing to 2.2 min.", "BLYP single point (17 atoms, 5×5×5 k-mesh, spin-polarised, light settings): 3.7 min on 16 vCPUs (Intel Xeon).", "BLYP single point with band energies (34 atoms, 108 k-points, bands at 84 k-points, spin-polarised): 3.2 min on 16 vCPUs (AMD EPYC).", "Together these used 3.4 vCPU-hours."]}}